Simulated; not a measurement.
{"formula": "YTe2S", "space_group": "Cmcm", "property": "plasma frequency and Fermi velocity", "method": {"name": "r²SCAN+rVV10", "program": "The DFT code and BoltzTraP2 26.3.1", "known_error": "In our tests on 28 metals, its plasma frequencies missed the measured ones by 13% in the median and were mostly too high, most of all in the magnets Fe and FeSn, at 1.7 and 2.6 times the measured."}, "notes": ["BoltzTraP2 interpolated the bands from 3232 irreducible k-points. The sums over the Fermi surface are at 300 K, without spin–orbit coupling. The plasma frequency is Drude's, unscreened. All electrons are taken to have one mean free path λ, which isn't calculated. Correlations that make electrons heavier are left out."], "structure": {"cell": {"a": 4.143, "b": 24.318, "c": 4.246}, "sites": [["Y", "4c", 0, 0.183, 0.25], ["Te", "4c", 0, 0.5767, 0.25], ["Te", "4c", 0, 0.9234, 0.25], ["S", "4c", 0, 0.2938, 0.25]], "relaxed_in": "r²SCAN+rVV10", "starting_structure": "a calculated one from the Alexandria database"}, "values": {"plasma_frequency_eV": 6.77, "rms_fermi_velocity_1e5_m_per_s": 17.5, "resistivity_times_mean_free_path_1e-16_ohm_m2": 18.8, "lowest_plasma_frequency_eV": 0.31, "highest_plasma_frequency_eV": 8.48, "resistivity_times_mean_free_path_along_best_axis_1e-16_ohm_m2": 12.1, "resistivity_times_mean_free_path_along_worst_axis_1e-16_ohm_m2": null}, "ground_state": {"method": "r²SCAN+rVV10", "program": "dft", "energy_above_hull_meV_per_atom": 85, "magnetic_order": "none"}, "notes_on_the_results": {"notes": ["The plasma frequency is 8.48 eV along c, 8.10 along a and 0.31 along b, with a root mean square of 6.77. On their own k-mesh, these sums have 0.15 states per eV and atom at the Fermi level.", "The resistivity times λ is 12.1 × 10⁻¹⁶ Ω m² along c, 13.1 along a and 8000 along b, with a harmonic mean of 18.8. A product of over 999 isn't given as a value, since it is only rough, and the k-mesh's noise can make it far too low."]}, "run_times": {"this_property": ["r²SCAN+rVV10 single point with band energies, 8 runs (8 atoms, 200 k-points): from 7 s (bands at 85 k-points) to 47 s (bands at 1,616 k-points) on 16 vCPUs (Intel Xeon), summing to 3.7 min.", "BoltzTraP2, band interpolation and Boltzmann transport, 3 runs (8 atoms, 4 bands): from 7 s (85 irreducible k-points) to 14 s (1,224 irreducible k-points) on 4 vCPUs (AMD EPYC), summing to 29 s.", "BoltzTraP2, band interpolation and Boltzmann transport (8 atoms, 4 bands, 3,232 irreducible k-points): 35 s on 32 vCPUs (Intel Xeon).", "Together these used 80 vCPU-minutes."]}}